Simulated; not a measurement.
{"formula": "C6H18SSi2", "space_group": "C2/c", "property": "band gap", "method": {"name": "HSE06, without phonons or spin–orbit coupling, but for the values that name the coupling", "program": "dft", "known_error": "In our tests on crystals of molecules or rare-gas atoms, HSE06's gap was 2 to 4.6 eV narrower than our G₀W₀'s and 3.8 narrower than one measured band gap, though 0.3 above one edge of absorption."}, "structure": {"cell": {"a": 17.866, "b": 5.615, "c": 11.355, "beta": 111.07}, "sites": [["Si", "8f", 0.1005, 0.0895, 0.2614], ["C", "8f", 0.0789, 0.273, 0.116], ["C", "8f", 0.132, 0.2823, 0.4049], ["C", "8f", 0.1815, 0.1316, 0.7753], ["H", "8f", 0.0418, 0.4275, 0.1162], ["H", "8f", 0.0485, 0.1715, 0.0299], ["H", "8f", 0.0903, 0.4287, 0.3967], ["H", "8f", 0.1352, 0.339, 0.1105], ["H", "8f", 0.1373, 0.1785, 0.4888], ["H", "8f", 0.1605, 0.2701, 0.7035], ["H", "8f", 0.1909, 0.3597, 0.4189], ["H", "8f", 0.2021, 0.2179, 0.8678], ["H", "8f", 0.2327, 0.042, 0.7635], ["S", "4e", 0, 0.8655, 0.25]], "relaxed_in": "r²SCAN+rVV10", "starting_structure": "a measured one from the Crystallography Open Database"}, "values": {"band_gap_eV": 5.87, "gap_type": "direct", "valence_top_at": "Γ", "conduction_bottom_at": "Γ", "least_direct_gap_eV": 5.87, "band_gap_with_spin_orbit_eV": 5.87}, "ground_state": {"method": "r²SCAN+rVV10", "program": "dft", "energy_above_hull_meV_per_atom": 22, "band_gap_eV": 5.02, "magnetic_order": "none"}, "notes_on_the_results": {"notes": ["Spin–orbit coupling doesn't change the gap in r²SCAN on this structure, and so is taken not to change HSE06's.", "The remaining notes are on the crystal's structure and ground state.", "Its volume ends 6% smaller than in the measured structure from which it began. The calculation leaves out thermal and zero-point expansion."]}, "run_times": {"this_property": ["HSE06 single point with band energies (54 atoms, 15 k-points, bands at 5 k-points): 22 s on 16 vCPUs (AMD EPYC).", "r²SCAN single point, 2 runs (54 atoms): 6 s (24 k-points) and 10 s (100 k-points) on 16 vCPUs (AMD EPYC).", "r²SCAN single point with band energies, 2 runs (54 atoms, 24 k-points): 6 s (bands at 5 k-points) and 13 s (bands at 61 k-points) on 16 vCPUs (AMD EPYC).", "r²SCAN+SOC single point with band energies (54 atoms, 24 k-points, with a search for the band edges over many further k-points): 24 s on 16 vCPUs (AMD EPYC).", "Together these used 22 vCPU-minutes.", "Of these, the runs added for a study of the band edges with spin–orbit coupling (methods run: r²SCAN, r²SCAN+SOC) used 16 vCPU-minutes.", "A calculation may also rest on runs that weren't added for it."]}}